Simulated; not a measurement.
{"formula": "AgCuIn2Sn2S8", "space_group": "Imm2", "property": "Seebeck coefficient against doping and temperature", "of": {"carriers": "electrons"}, "method": {"name": "Boltzmann equation at a constant relaxation time, on r²SCAN's bands with spin–orbit coupling", "program": "The DFT code and BoltzTraP2 26.3.1", "known_error": "In our tests on 18 doped crystals with gaps under 1 eV in r²SCAN, it missed 76 measured coefficients by 24 μV/K in the median, and nine in ten by under 100."}, "notes": ["BoltzTraP2 interpolated the bands from 402 k-points that symmetry leaves distinct, and misses further points near the edges by about 1 meV.", "Each mass is that of one parabolic band with as many electrons and the same conductivity or Seebeck coefficient. Those are of the electrons alone, and count the undoped crystal's own among them.", "The values without an axis are for grains of all orientations side by side.", "While one sign of carrier conducts, the coefficient depends on how the relaxation time changes with energy, and not on its length. The second set of values has scattering in proportion to the density of states, which in doped crystals missed measurements by more, nearly always falling short, and sometimes had the wrong sign.", "Doping only moves the Fermi level in the static crystal's bands, which is crude at 10²¹ per cm³. Phonon drag and polarons are left out, and whether the crystal can be so doped or so heated isn't calculated.", "The remaining notes are on the crystal's structure and ground state.", "r²SCAN puts Cu's and Ag's filled d levels too high, so such a compound's gap is typically 0.6 to 1.1 eV too narrow, and can close."], "caution": "Some of these results are doubtful; see the notes after them.", "values": {"net_doping_per_cm3": [1e+18, 1e+19, 1e+20, 1e+21], "seebeck_coefficient_microvolt_per_K": {"300 K": [-285, -119, -79, null], "600 K": [-419, -242, -140, null], "900 K": [-363, -332, -191, null]}, "seebeck_coefficient_with_scattering_by_density_of_states_microvolt_per_K": {"300 K": [-224, -59, 17, null], "600 K": [-318, -131, -9, null], "900 K": [-316, -198, -53, null]}, "seebeck_coefficient_by_axis_microvolt_per_K": {"a": {"300 K": [-285, -120, -88, null], "600 K": [-426, -251, -153, null], "900 K": [-352, -345, -205, null]}, "b": {"300 K": [-286, -116, -66, null], "600 K": [-407, -227, -125, null], "900 K": [-357, -314, -177, null]}, "c": {"300 K": [-282, -122, -85, null], "600 K": [-429, -254, -145, null], "900 K": [-380, -340, -193, null]}}, "conductivity_over_relaxation_time_1e18_per_ohm_m_s": {"300 K": [0.13, 1.2, 6.0, null], "600 K": [0.094, 0.86, 5.9, null], "900 K": [0.18, 0.7, 5.5, null]}, "conductivity_over_relaxation_time_by_axis_1e18_per_ohm_m_s": {"a": {"300 K": [0.1, 0.9, 4.9, null], "600 K": [0.076, 0.69, 5.1, null], "900 K": [0.16, 0.59, 5.0, null]}, "b": {"300 K": [0.17, 1.5, 6.5, null], "600 K": [0.12, 1.1, 6.4, null], "900 K": [0.21, 0.8, 5.9, null]}, "c": {"300 K": [0.12, 1.0, 6.5, null], "600 K": [0.09, 0.82, 6.2, null], "900 K": [0.18, 0.7, 5.8, null]}}, "undoped_seebeck_coefficient_microvolt_per_K": {"600 K": -455, "900 K": -331}, "undoped_seebeck_coefficient_with_scattering_by_density_of_states_microvolt_per_K": {"600 K": -537, "900 K": -338}, "undoped_seebeck_coefficient_by_axis_microvolt_per_K": {"a": {"600 K": -402, "900 K": -307}, "b": {"600 K": -474, "900 K": -331}, "c": {"600 K": -476, "900 K": -352}}, "undoped_conductivity_over_relaxation_time_1e18_per_ohm_m_s": {"600 K": 0.0082, "900 K": 0.15}, "undoped_conductivity_over_relaxation_time_by_axis_1e18_per_ohm_m_s": {"a": {"600 K": 0.0068, "900 K": 0.13}, "b": {"600 K": 0.01, "900 K": 0.17}, "c": {"600 K": 0.0077, "900 K": 0.15}}, "undoped_carriers_of_each_sign_per_cm3": {"600 K": 7.7e+16, "900 K": 1.9e+18}, "fermi_level_above_the_conduction_band_bottom_eV": {"300 K": [-0.02, 0.07, 0.22, null], "600 K": [-0.11, 0.02, 0.19, null], "900 K": [-0.18, -0.06, 0.15, null]}, "conductivity_mass_in_electron_masses": {"300 K": [0.21, 0.24, 0.47, null], "600 K": [0.3, 0.33, 0.48, null], "900 K": [0.4, 0.42, 0.51, null]}, "seebeck_mass_in_electron_masses": {"300 K": [0.19, 0.21, 0.59, null], "600 K": [0.28, 0.32, 0.6, null], "900 K": [0.44, 0.47, 0.64, null]}, "highest_power_factor_over_relaxation_time_1e10_W_per_m_K2_s": {"300 K": 4.8, "600 K": 14, "900 K": 26}, "doping_at_that_power_factor_per_cm3": {"300 K": 2e+20, "600 K": 3e+20, "900 K": 4e+20}, "seebeck_coefficient_at_that_power_factor_microvolt_per_K": {"300 K": -65, "600 K": -100, "900 K": -122}, "with_a_coefficient_of_at_least_100_microvolt_per_K": {"highest_power_factor_over_relaxation_time_1e10_W_per_m_K2_s": {"300 K": 1.6}, "doping_at_that_power_factor_per_cm3": {"300 K": 7e+18}, "seebeck_coefficient_at_that_power_factor_microvolt_per_K": {"300 K": -139}}, "gap_of_these_bands_eV": 0.75}, "structure": {"cell": {"a": 7.56, "b": 7.547, "c": 10.67}, "sites": [["Ag", "2a", 0, 0, 0], ["Cu", "2b", 0, 0.5, 0.2332], ["In", "4d", 0, 0.2488, 0.6172], ["Sn", "4c", 0.25, 0, 0.3679], ["S", "4c", 0.2437, 0, 0.6101], ["S", "4c", 0.267, 0, 0.1305], ["S", "4d", 0, 0.2427, 0.3669], ["S", "4d", 0, 0.2672, 0.8636]], "relaxed_in": "r²SCAN", "starting_structure": "a calculated one from the Materials Project"}, "ground_state": {"method": "r²SCAN", "program": "dft", "energy_above_hull_meV_per_atom": 9, "magnetic_order": "none"}, "notes_on_the_results": {"notes": ["The undoped crystal's own electrons and holes change the coefficient by 10 μV/K or more up to 10¹⁸ per cm³ at 900 K, and the second set's often at heavier doping and lower temperature too. Those values hang on the gap, and on giving electrons and holes the same relaxation time. r²SCAN usually makes a gap too narrow. HSE06 gives these bands a gap of 1.38 eV.", "The bands have a gap of 0.75 eV, against a gap of 0.76 eV without spin–orbit coupling.", "Within 0.3 eV of their bottom, the conduction bands have minima at Γ (one valley) and at Γ (one valley, 0.18 eV higher).", "The undoped values hang on the gap, and the coefficient above all on the assumption that electrons and holes have the same relaxation time. At 600 K they hold only for a perfect crystal, since a real one's defects can outnumber so few carriers. At 300 K the gap is too wide for the sums to give them.", "A null Seebeck coefficient at one doping is where the Fermi level would lie over 0.5 eV beyond the gap, which wasn't calculated.", "The highest power factor is sought among the dopings of 10¹⁷ to 10²¹ per cm³ that give the coefficient the carriers' own sign, and leave the Fermi level within 0.5 eV of the gap. At 300 K its coefficient is under 100 μV/K in size, so the carriers' own conduction of heat would leave a poor thermoelectric."]}, "run_times": {"this_property": ["r²SCAN+SOC single point with band energies, 4 runs (14 atoms, 72 k-points): from 25 s (bands at 4 k-points) to 2.4 min (bands at 257 k-points) on 16 vCPUs (AMD EPYC), summing to 4.9 min.", "BoltzTraP2, band interpolation and Boltzmann transport (14 atoms, 30 bands, 402 irreducible k-points): 22 s on 4 vCPUs (AMD EPYC).", "BoltzTraP2, band interpolation and search for valleys (14 atoms, 30 bands, 402 irreducible k-points): 16 s on 4 vCPUs (AMD EPYC).", "Together these used 81 vCPU-minutes."]}}